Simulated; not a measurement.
{"formula": "La5YIn3", "space_group": "P6_3/mcm", "property": "magnetic moments under pressure", "method": {"name": "r²SCAN, from cells of slightly less and more volume with the shape and atoms relaxed, at 0 K", "program": "dft", "known_error": "In our tests of r²SCAN on three strongly magnetic metals, the net moment's fall with pressure was within 12% of the measured one in two of them, but three times too small in YFe₂, and in 29 crystals whose d ln m/d ln V was 1 or more, another meta-GGA found no magnetic order in half, and typically differed by a factor of two in the rest."}, "notes": ["The remaining notes are on the crystal's structure and ground state.", "r²SCAN can give a metal moments that are too large, or that the real one lacks, and can choose the wrong order."], "values": {"log_moment_slope_with_log_volume": 5.64, "hydrostatic_bulk_modulus_GPa": 39.5}, "structure": {"cell": {"a": 9.725, "c": 7.094}, "sites": [["La", "4d", "1/3", "2/3", 0], ["La", "6g", 0.3414, 0, 0.25], ["Y", "2b", 0, 0, 0], ["In", "6g", 0.6808, 0, 0.25]], "relaxed_in": "r²SCAN", "starting_structure": "a calculated one from the Alexandria database"}, "ground_state": {"method": "r²SCAN", "program": "dft", "energy_above_hull_meV_per_atom": 18, "magnetic_order": "ferromagnetic"}, "notes_on_the_results": {"notes": ["With 2% less and more volume (steps of 0.02 in ln V), and the shape and atoms relaxed, in the same magnetic order, the pressure changes by +0.83 and −0.75 GPa, which is a bulk modulus of 39.5 GPa. Each 1% of volume changes a by 0.34% and c by 0.32%.", "The integral of the spin density's size, which is 0.30 μB per atom, changes by −10.14% when squeezed and by +12.43% when stretched, so d ln m/d ln V is 5.64. The net moment changes by −0.235 and +0.311 μB per formula unit."]}, "run_times": {"this_property": ["r²SCAN relaxation in a fixed cell, 5 runs (18 atoms, 175 k-points, spin-polarised): from 75 s (1 step) to 3.5 min (4 steps) on 16 vCPUs (Intel Xeon), summing to 11 min."]}}